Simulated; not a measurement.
{"formula": "MgV4O8", "space_group": "Cm", "property": "effective masses", "method": {"name": "HSE06 without spin–orbit coupling or phonons, as the bare bands' conductivity masses, averaged over each edge's carriers at 300 K", "program": "dft"}, "notes": ["HSE06 can hold up moments and open a false gap in a compound that is really a metal, as many with one d electron or a mixed valence are.", "Coordinates of k are in the reciprocal axes of the conventional cell.", "The remaining notes are on the crystal's structure and ground state.", "In our tests on oxides, the gap in r²SCAN with a U missed measured ones by 0.5 eV on average, and was about as often too wide as too narrow.", "r²SCAN+U can choose the wrong magnetic order, or give one to a crystal that really has none."], "caution": "Some of these results are doubtful; see the notes after them.", "structure": {"cell": {"a": 14.23, "b": 2.949, "c": 9.357, "beta": 130.43}, "sites": [["Mg", "2a", 0, 0, 0], ["V", "2a", 0.0177, 0, 0.7065], ["V", "2a", 0.2921, 0, 0.6287], ["V", "2a", 0.5063, 0, 0.3622], ["V", "2a", 0.8086, 0, -0.0023], ["O", "2a", 0.1303, 0, 0.4539], ["O", "2a", 0.2013, 0, 0.9057], ["O", "2a", 0.4544, 0, 0.1013], ["O", "2a", 0.5038, 0, 0.8539], ["O", "2a", 0.5191, 0, 0.5754], ["O", "2a", 0.8118, 0, 0.7911], ["O", "2a", 0.8348, 0, 0.5507], ["O", "2a", 0.8807, 0, 0.2384]], "relaxed_in": "r²SCAN+U (U = 1 eV on V)", "starting_structure": "a calculated one from the Materials Project"}, "values": {"electron_mass_mₑ": 2.5, "electron_mass_in_the_lightest_direction_mₑ": 1.5, "electron_mass_in_the_heaviest_direction_mₑ": "over 50", "electron_density_of_states_mass_mₑ": 2.4, "effective_density_of_conduction_states_at_300_K_per_cm3": 9.6e+19, "hole_mass_mₑ": 9.5, "hole_mass_in_the_lightest_direction_mₑ": 6.4, "hole_mass_in_the_heaviest_direction_mₑ": 25, "hole_density_of_states_mass_mₑ": 7.5, "effective_density_of_valence_states_at_300_K_per_cm3": 5.1e+20}, "ground_state": {"method": "r²SCAN+U", "program": "dft", "energy_above_hull_meV_per_atom": 95, "magnetic_order": "ferromagnetic"}, "notes_on_the_results": {"notes": ["Electrons at 300 K, from the DFT code's levels in HSE06, without spin–orbit coupling, which isn't set up here for magnets. The sums are on a k-mesh of 1,440 points, which is filled where there are carriers. HSE06's levels were found at 169 distinct points, and give a gap of 1.20 eV. The electrons lie in one valley at the zone-boundary point k = (0, 0, 0.5).", "Over all their valleys, the conductivity mass is 1.45 mₑ at 8° from the normal to the ab plane, 1.98 along b and 160 at 8° from a, with a harmonic mean of 2.50. The density-of-states mass is 2.45 mₑ, and so the complexity factor is 1.0, which is that mass over the conductivity mass's harmonic mean in all three directions, both unrounded, to the power 3/2. Among the calculated states within 0.1 eV of the edge, the next band of its spin lies at least 0.52 eV higher at the same wavevector.", "A mass over 50 mₑ is only rough.", "The electrons' edge is of the majority spin. The density-of-states mass is that of one band with both spins which would hold as many carriers. The masses are averaged over any magnetic domains, with the moments held in their order, which a real crystal may have lost at 300 K.", "Holes at 300 K, from the DFT code's levels in HSE06, without spin–orbit coupling, which isn't set up here for magnets. The sums are on a k-mesh of 864 points, which is filled where there are carriers. HSE06's levels were found at 208 distinct points, and give a gap of 1.19 eV. The holes lie in two valleys near k = (0, 0.42, 0).", "Over all their valleys, the conductivity mass is 6.36 mₑ along b, 8.38 at 15° from the normal to the bc plane and 24.7 at 15° from c, with a harmonic mean of 9.47. The density-of-states mass is 7.47 mₑ, and so the complexity factor is 0.7, which is that mass over the conductivity mass's harmonic mean in all three directions, both unrounded, to the power 3/2. Among the calculated states within 0.1 eV of the edge, the next band of its spin lies at least 0.03 eV lower at the same wavevector.", "The holes' edge is of the majority spin. The density-of-states mass is that of one band with both spins which would hold as many carriers. The masses are averaged over any magnetic domains, with the moments held in their order, which a real crystal may have lost at 300 K.", "Real carriers in bands so narrow often hop as small polarons, which are left out.", "The remaining notes are on the crystal's structure and ground state.", "Another structure of this formula, one from the Materials Project in space group C2/m, lies 28 meV per atom below the crystal."], "on_the_method": {"known_error": "We have no test on magnets or on bands so narrow, and in our tests on 15 crystals without moments and with gaps over 1 eV, HSE06's electron masses were typically 10% from the measured ones, while holes' are less sure."}}, "run_times": {"this_property": ["HSE06 single point with band energies, 22 runs (13 atoms, 48 k-points, spin-polarised): from 12 min (bands at 1 k-point) to 81 min (bands at 26 k-points) on 16 vCPUs, summing to 16 h."]}}